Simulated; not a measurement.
{"formula": "NpBrCl2", "space_group": "Cc", "property": "Mössbauer parameters", "of": {"nucleus": "237Np"}, "method": {"name": "r²SCAN", "program": "dft", "known_error": "In our tests its isomer shifts missed 6 measured ones by 6 mm/s on average, of a range of 92."}, "notes": ["The parameters are for atoms at rest. They are calculated with harder PAW data than usual. Velocities are for the γ ray of 59.54 keV. They are calculated without the U, on the structure and in the magnetic order that r²SCAN+U gave. The coupling is eQVzz, for the ground level's tabulated quadrupole moment Q of +3886 mb (Stone, IAEA, INDC(NDS)-0833, 2021).", "The isomer shift is against NpAl₂, from the density at the nucleus by a straight line that is fitted to the measured shifts of 6 sites. So few sites, of which only one is in a metal, make the known error itself unsure. The one of Np(VI) was missed by 16 mm/s when it was left out of the fit. We haven't compared this nucleus's calculated couplings with measured ones.", "Spin–orbit coupling is left out, which can move the gradients at and beside Np. In our tests it moved some heavy elements' by next to nothing, and Bi's in Bi₂Se₃ by over half.", "The gradients are those of the magnetic state, whose order, uneven filling of the orbitals or slight distortion can give a site a gradient or an asymmetry that the structure's symmetry forbids.", "The remaining notes are on the crystal's structure and ground state.", "The ground state's moments on neptunium are the spins alone, without the orbital moments that spin–orbit coupling brings. The real moments on neptunium, and their order, may be quite different, or they may vanish.", "With spin–orbit coupling a gap in r²SCAN+U is usually too narrow, so it needn't be nearer the real one than the gap without.", "r²SCAN+U can choose the wrong magnetic order, or give one to a crystal that really has none."], "caution": "The crystal's structure or ground state is in some doubt; see the notes after the results.", "structure": {"cell": {"a": 6.877, "b": 11.929, "c": 7.381, "beta": 111.33}, "sites": [["Np", "4a", 0, 0.0929, 0], ["Br", "4a", 0.2529, 0.0814, 0.7581], ["Cl", "4a", 0.2544, 0.2477, 0.2528], ["Cl", "4a", 0.2747, 0.4313, 0.7392]], "relaxed_in": "r²SCAN+U (U = 1 eV on Np)", "starting_structure": "a calculated one from the Alexandria database"}, "values": {"sites": {"Np": {"isomer_shift_mm_per_s": 30, "quadrupole_coupling_mm_per_s": null}}}, "ground_state": {"method": "r²SCAN+U", "program": "dft", "energy_above_hull_meV_per_atom": 87, "magnetic_order": "ferromagnetic", "kind_of_order_is_decided_in_this_method": false}, "notes_on_the_results": {"notes": ["At Np the calculation gives a quadrupole coupling eQVzz of −28.93 mm/s, from Vzz = −14.8 at 53° to its shortest bond (to Cl) and η = 0.42, with Vzz in 10²¹ V/m².", "No quadrupole coupling is given as a value, since the f shell may be partly filled, and this calculation can't be relied on for which of its orbitals are filled.", "No hyperfine field is given, since at Np it usually comes mostly from the 5f electrons' orbital moment, which needs spin–orbit coupling.", "The remaining notes are on the crystal's structure and ground state.", "The magnetic order is undecided, since the lowest states are too close to rank with confidence.", "The gap depends on the order: in r²SCAN+U and on the same k-points, another state, with opposed spins and no net moment, has a gap that is 0.33 eV wider.", "The electrons with a U may settle in several states, and this is the lowest that a search found in this cell."]}, "run_times": {"this_property": ["r²SCAN single point (8 atoms, 36 k-points, spin-polarised): 66 s on 4 vCPUs (Intel Xeon).", "r²SCAN single point (8 atoms, 180 k-points, spin-polarised): 67 s on 16 vCPUs (Intel Xeon).", "r²SCAN single point with electric field gradients (8 atoms, 180 k-points, spin-polarised, 800 eV cutoff): 39 s on 16 vCPUs (AMD EPYC).", "Together these used 33 vCPU-minutes."]}}